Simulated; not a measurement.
{"formula": "Ba2SrS3", "space_group": "Immm", "property": "band gap under pressure", "method": {"name": "r²SCAN+rVV10, from cells of slightly less and more volume with the shape and atoms relaxed, at 0 K", "program": "dft", "known_error": "In our tests of r²SCAN on nine mostly stiff crystals without moments, the gap's dE/d ln V was on average 1.0 eV from the measured one and its dE/dP 7 meV per GPa, though a soft crystal's error per GPa can be many times that."}, "notes": ["The remaining notes are on the crystal's structure and ground state.", "The gap in r²SCAN+rVV10 is typically 20 to 30% too narrow, by our tests."], "caution": "The crystal's structure or ground state is in some doubt; see the notes after the results.", "values": {"gap_slope_with_pressure_meV_per_GPa": -35.0, "gap_slope_with_log_volume_eV": 1.7, "least_direct_gap_slope_with_log_volume_eV": 2.33, "hydrostatic_bulk_modulus_GPa": 48.5}, "structure": {"cell": {"a": 4.422, "b": 6.285, "c": 13.319}, "sites": [["Ba", "4i", 0, 0, 0.3328], ["Sr", "2a", 0, 0, 0], ["S", "2d", 0.5, 0, 0.5], ["S", "4j", 0.5, 0, 0.1579]], "relaxed_in": "r²SCAN+rVV10", "starting_structure": "a calculated one from the Alexandria database"}, "ground_state": {"method": "r²SCAN+rVV10", "program": "dft", "energy_above_hull_meV_per_atom": 17, "band_gap_eV": 2.57, "magnetic_order": "none"}, "notes_on_the_results": {"notes": ["With 2% less and more volume (steps of 0.02 in ln V), and the shape and atoms relaxed, the pressure changes by +1.01 and −0.93 GPa, which is a bulk modulus of 48.5 GPa. Each 1% of volume changes a by 0.34%, b by 0.34% and c by 0.32%.", "The r²SCAN+rVV10 gap changes by −35 meV when squeezed and by +33 meV when stretched, so dE/d ln V is 1.70 eV and dE/dP is −35.0 meV per GPa.", "The least direct gap changes by −48 meV when squeezed and by +45 meV when stretched, so its dE/d ln V is 2.33 eV and its dE/dP is −48.0 meV per GPa.", "The remaining notes are on the crystal's structure and ground state.", "Another structure of this formula, one from OQMD in space group P-3m1, lies 5 meV per atom below the crystal."]}, "run_times": {"this_property": ["r²SCAN+rVV10 relaxation in a fixed cell, 6 runs (6 atoms, 192 k-points): from 5 s (1 step) to 7 s (3 steps) on 16 vCPUs (AMD EPYC), summing to 37 s.", "r²SCAN+rVV10 single point with band energies, 3 runs (6 atoms, 48 k-points, bands at 46 k-points): 9 s each on 4 vCPUs (AMD EPYC), summing to 27 s.", "Together these used 12 vCPU-minutes."]}}